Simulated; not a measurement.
{"formula": "CuSbS3", "space_group": "R-3", "property": "Seebeck coefficient against doping and temperature", "of": {"carriers": "electrons"}, "method": {"name": "Boltzmann equation at a constant relaxation time, on r²SCAN's bands with spin–orbit coupling and without rVV10", "program": "The DFT code and BoltzTraP2 26.3.1", "known_error": "In our tests on 18 doped crystals with gaps under 1 eV in r²SCAN, it missed 76 measured coefficients by 24 μV/K in the median, and nine in ten by under 100."}, "notes": ["BoltzTraP2 interpolated the bands from 407 k-points that symmetry leaves distinct, and misses further points near the edges by about 1 meV.", "The undoped values hang on the gap, and the coefficient above all on the assumption that electrons and holes have the same relaxation time. At 300 K they hold only for a perfect crystal, since a real one's defects can outnumber so few carriers.", "Each mass is that of one parabolic band with as many electrons and the same conductivity or Seebeck coefficient. Those are of the electrons alone, and count the undoped crystal's own among them.", "The values without an axis are for grains of all orientations side by side.", "While one sign of carrier conducts, the coefficient depends on how the relaxation time changes with energy, and not on its length. The second set of values has scattering in proportion to the density of states, which in doped crystals missed measurements by more, nearly always falling short, and sometimes had the wrong sign.", "The highest power factor is sought among the dopings of 10¹⁷ to 10²¹ per cm³ that give the coefficient the carriers' own sign, and leave the Fermi level within 0.5 eV of the gap.", "Doping only moves the Fermi level in the static crystal's bands, which is crude at 10²¹ per cm³. Phonon drag and polarons are left out, and whether the crystal can be so doped or so heated isn't calculated.", "The remaining notes are on the crystal's structure and ground state.", "r²SCAN+rVV10 puts Cu's and Ag's filled d levels too high, so such a compound's gap is typically 0.6 to 1.1 eV too narrow, and can close."], "caution": "Some of these results are doubtful; see the notes after them.", "structure": {"cell": {"a": 6.282, "c": 18.16}, "sites": [["Cu", "6c", 0, 0, 0.0752], ["Sb", "6c", 0, 0, 0.3345], ["S", "18f", 0.0033, 0.3522, 0.9168]], "relaxed_in": "r²SCAN+rVV10", "starting_structure": "a calculated one from the Alexandria database"}, "values": {"net_doping_per_cm3": [1e+18, 1e+19, 1e+20, 1e+21], "seebeck_coefficient_microvolt_per_K": {"300 K": [-277, -158, -84, -16], "600 K": [-167, -251, -143, -42], "900 K": [-63, -110, -174, -67]}, "seebeck_coefficient_with_scattering_by_density_of_states_microvolt_per_K": {"300 K": [-177, -17, -1, 13], "600 K": [-196, -120, -11, 19], "900 K": [-137, -125, -51, 13]}, "seebeck_coefficient_by_axis_microvolt_per_K": {"a": {"300 K": [-280, -161, -87, -15], "600 K": [-152, -252, -146, -38], "900 K": [-48, -99, -174, -62]}, "c": {"300 K": [-264, -137, -61, -36], "600 K": [-307, -244, -113, -88], "900 K": [-247, -241, -168, -118]}}, "conductivity_over_relaxation_time_1e18_per_ohm_m_s": {"300 K": [0.18, 1.3, 7.0, 32], "600 K": [0.44, 0.96, 6.2, 30], "900 K": [1.9, 2.0, 5.5, 28]}, "conductivity_over_relaxation_time_by_axis_1e18_per_ohm_m_s": {"a": {"300 K": [0.23, 1.7, 9.5, 44], "600 K": [0.6, 1.3, 8.5, 42], "900 K": [2.6, 2.8, 7.6, 38]}, "c": {"300 K": [0.079, 0.52, 2.2, 6.9], "600 K": [0.13, 0.32, 1.8, 7.3], "900 K": [0.4, 0.48, 1.5, 7.4]}}, "undoped_seebeck_coefficient_microvolt_per_K": {"300 K": -326, "600 K": -132, "900 K": -57}, "undoped_seebeck_coefficient_with_scattering_by_density_of_states_microvolt_per_K": {"300 K": -436, "600 K": -206, "900 K": -138}, "undoped_seebeck_coefficient_by_axis_microvolt_per_K": {"a": {"300 K": -300, "600 K": -113, "900 K": -42}, "c": {"300 K": -508, "600 K": -313, "900 K": -248}}, "undoped_conductivity_over_relaxation_time_1e18_per_ohm_m_s": {"300 K": 0.0096, "600 K": 0.41, "900 K": 1.9}, "undoped_conductivity_over_relaxation_time_by_axis_1e18_per_ohm_m_s": {"a": {"300 K": 0.013, "600 K": 0.55, "900 K": 2.6}, "c": {"300 K": 0.0036, "600 K": 0.11, "900 K": 0.39}}, "undoped_carriers_of_each_sign_per_cm3": {"300 K": 4.3e+16, "600 K": 3.4e+18, "900 K": 2.1e+19}, "fermi_level_above_the_conduction_band_bottom_eV": {"300 K": [0.0, 0.07, 0.18, 0.48], "600 K": [-0.05, 0.01, 0.15, 0.45], "900 K": [-0.03, -0.01, 0.11, 0.41]}, "conductivity_mass_in_electron_masses": {"300 K": [0.16, 0.22, 0.4, 0.89], "600 K": [0.31, 0.33, 0.45, 0.93], "900 K": [0.46, 0.47, 0.54, 1.0]}, "seebeck_mass_in_electron_masses": {"300 K": [0.18, 0.31, 0.63, 0.54], "600 K": [0.43, 0.46, 0.61, 0.7], "900 K": [0.58, 0.58, 0.63, 0.76]}, "highest_power_factor_over_relaxation_time_1e10_W_per_m_K2_s": {"300 K": 5.2, "600 K": 13, "900 K": 19}, "doping_at_that_power_factor_per_cm3": {"300 K": 7e+19, "600 K": 1e+20, "900 K": 2e+20}, "seebeck_coefficient_at_that_power_factor_microvolt_per_K": {"300 K": -101, "600 K": -141, "900 K": -141}, "gap_of_these_bands_eV": 0.29}, "ground_state": {"method": "r²SCAN+rVV10", "program": "dft", "energy_above_hull_meV_per_atom": 38, "magnetic_order": "none"}, "notes_on_the_results": {"notes": ["The undoped crystal's own electrons and holes change the coefficient by 10 μV/K or more up to 10¹⁹ per cm³ at 600 K and up to 10²⁰ at 900 K, and the second set's often at heavier doping and lower temperature too. Those values hang on the gap, and on giving electrons and holes the same relaxation time. r²SCAN usually makes a gap too narrow. HSE06 gives these bands a gap of 0.86 eV.", "The bands have a gap of 0.29 eV, against a gap of 0.30 eV without spin–orbit coupling.", "Within 0.3 eV of their bottom, the conduction bands have minima at Γ (one valley) and at a point near k = (0, 0, 1.13) (2 valleys, 0.11 eV higher). Here k is in the reciprocal axes of the conventional cell. Valleys with a barrier of under 15 meV between them count as one."]}, "run_times": {"this_property": ["r²SCAN single point, 2 runs (10 atoms): 8 s (4×4×4 k-mesh) and 12 s (200 k-points) on 4 vCPUs (AMD EPYC).", "r²SCAN single point with band energies (10 atoms, 100 k-points, bands at 112 k-points): 9 s on 16 vCPUs (AMD EPYC).", "r²SCAN single point with band energies (10 atoms, 100 k-points, bands at 13 k-points): 15 s on 4 vCPUs (AMD EPYC).", "r²SCAN+SOC single point with band energies, 4 runs (10 atoms, 98 k-points): from 14 s (bands at 36 k-points) to 40 s (bands at 249 k-points) on 16 vCPUs (AMD EPYC), summing to 90 s.", "BoltzTraP2, band interpolation and Boltzmann transport (10 atoms, 9 bands, 407 irreducible k-points): 15 s on 4 vCPUs (Intel Xeon).", "BoltzTraP2, band interpolation and search for valleys (10 atoms, 9 bands, 407 irreducible k-points): 14 s on 4 vCPUs (Intel Xeon).", "Together these used 31 vCPU-minutes."]}}